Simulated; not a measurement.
{"formula": "CaRh2Ga3", "space_group": "Cmcm", "property": "plasma frequency and Fermi velocity", "method": {"name": "r²SCAN", "program": "The DFT code and BoltzTraP2 26.3.1", "known_error": "In our tests on 28 metals, its plasma frequencies missed the measured ones by 13% in the median and were mostly too high, most of all in the magnets Fe and FeSn, at 1.7 and 2.6 times the measured."}, "notes": ["BoltzTraP2 interpolated the bands from 1071 irreducible k-points. The sums over the Fermi surface are at 300 K, without spin–orbit coupling. The plasma frequency is Drude's, unscreened. All electrons are taken to have one mean free path λ, which isn't calculated. Correlations that make electrons heavier are left out."], "structure": {"cell": {"a": 9.726, "b": 7.792, "c": 5.639}, "sites": [["Ca", "4c", 0, 0.1528, 0.25], ["Rh", "8e", 0.2904, 0, 0], ["Ga", "4c", 0, 0.5431, 0.25], ["Ga", "8g", 0.1825, 0.78, 0.25]], "relaxed_in": "r²SCAN", "starting_structure": "a calculated one from the Open Quantum Materials Database"}, "values": {"plasma_frequency_eV": 3.81, "rms_fermi_velocity_1e5_m_per_s": 4.89, "resistivity_times_mean_free_path_1e-16_ohm_m2": 18.5, "lowest_plasma_frequency_eV": 3.38, "highest_plasma_frequency_eV": 4.17, "resistivity_times_mean_free_path_along_best_axis_1e-16_ohm_m2": 15.6, "resistivity_times_mean_free_path_along_worst_axis_1e-16_ohm_m2": 22.2}, "ground_state": {"method": "r²SCAN", "program": "dft", "energy_above_hull_meV_per_atom": 0, "magnetic_order": "none"}, "notes_on_the_results": {"notes": ["The plasma frequency is 4.17 eV along b, 3.83 along a and 3.38 along c, with a root mean square of 3.81. On their own k-mesh, these sums have 0.41 states per eV and atom at the Fermi level.", "The resistivity times λ is 15.6 × 10⁻¹⁶ Ω m² along b, 18.8 along a and 22.2 along c, with a harmonic mean of 18.5."]}, "run_times": {"this_property": ["r²SCAN single point with band energies, 7 runs (12 atoms, 200 k-points): from 10 s (bands at 64 k-points) to 31 s (bands at 1,071 k-points) on 16 vCPUs, summing to 2.3 min.", "BoltzTraP2, band interpolation and Boltzmann transport, 4 runs (12 atoms, 6 bands): from 3 s (64 irreducible k-points) to 10 s (1,071 irreducible k-points) on 4 vCPUs (Intel Xeon), summing to 23 s.", "Together these used 39 vCPU-minutes."]}}